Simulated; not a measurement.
{"material": "amorphous Ta₁O₂.₁₄N₀.₂₄ on GaN", "family": "amorphous insulators on GaN and silicon carbide", "design": {"channel": "GaN", "host": "Ta", "guest": null, "share": 0.5, "nitrogen": 0.1}, "what": "one periodic stack of amorphous Ta₁O₂.₁₄N₀.₂₄ and GaN(0001), with two interfaces", "formula": "Ga120Ta30H18N128O72", "method": "Quenched from the melt with the learned potential PET-MAD, and partly relaxed in r²SCAN with the channel's inner planes held. The barriers use this stack's line-up, HSE06 edges for the channel, and dielectric-dependent PBE0 edges for the vibrating glass. The channel is two mirrored halves, whose backs are capped with hydrogen and face each other across a gap.", "check_against_measurements": {"summary": "Barriers for holes were compared with 18 photoemission values from three groups, mostly of simple oxides on GaN. A change of insulator within one group's values was 0.63 eV off, against 1.03 eV for predicting no change, but among the metal oxides alone it was hardly better than predicting no change. Barriers for electrons failed the same check (1.6 eV off, no better than no change), and oxynitrides, the interface's own dipole and the other properties are unchecked.", "properties": {"barrier for holes": {"bar": "missed, with an error in a change of 0.63 eV, where 0.5 was allowed and predicting no change gives 1.03", "least_change_taken_as_resolved": "0.65 eV"}}, "failed": {"barrier for electrons": "an error in a change of 1.63 eV, against a bar of 0.50 and 1.60 for predicting no change"}}, "known_limit": "Against 12 measured cases on GaN and SiC, ten of this method's conduction edges were within about 0.8 eV, as often high as low. MgO's was about 3 eV too low, and that of an oxide of Al and Ti 1.5 eV too high. So a change in the barrier for electrons between insulators was no better than predicting none.", "caveats": ["By our own rule, a cell is partly crystallised if its cations' strongest Bragg peak is over half a perfect crystal's. Glassy ones have 0.15 to 0.4 of it, and some lie between.", "The hybrid's gaps of these glasses can miss those of real films by about 2 eV either way. Silica's is 9.9 eV against a measured 8.9 (Afanas'ev and Stesmans, 2000), and MgO's barriers on GaN are 2.3 eV for holes and 0.1 for electrons, against a measured 1.2 and 2.8 (Supardan and colleagues, 2019)."], "against_photoemission": "This very pair wasn't compared. In the check's Ta₂O₅ on GaN, the insulator's conduction edge over the channel's valence edge is 0.78 eV above one group's measured value, and the barrier for holes is 0.44 eV above one group's measured value. Nitrogen moves the valence edge, and this design may miss by another amount.", "quench_ps": 13.8, "partly_crystallised": false, "strongest_bragg_peak_of_the_cations": 0.355, "barriers_ev": {"electrons": 1.272, "holes": 0.354}, "r2scan_gap_at_one_k_point_ev": 2.431, "largest_force_left_ev_angstrom": 0.05, "structure_from_learned_potential": {"lattice_angstrom": [[9.567, 5.524, 0.0], [-9.567, 5.524, 0.0], [0.0, 0.0, 46.63]], "sites_fractional": [["Ga", 0.9985, 0.5028, 0.603], ["Ga", 0.1647, 0.8395, 0.6021], ["Ga", 0.0012, 0.0076, 0.597], ["Ga", 0.1669, 0.337, 0.6011], ["Ga", 0.3338, 0.6696, 0.602], ["Ga", 0.3335, 0.1738, 0.601], ["Ga", 0.5002, 0.5041, 0.6001], ["Ga", 0.6661, 0.8388, 0.6005], ["Ga", 0.4906, 0.9962, 0.6049], ["Ga", 0.6674, 0.3337, 0.6023], ["Ga", 0.8348, 0.6758, 0.6009], ["Ga", 0.8322, 0.1692, 0.602], ["N", 0.1657, 0.6711, 0.5898], ["N", 0.3316, 0.0049, 0.5887], ["N", 0.1694, 0.174, 0.5862], ["N", 0.3318, 0.5026, 0.5875], ["N", 0.4974, 0.8374, 0.5879], ["N", 0.5042, 0.3382, 0.588], ["N", 0.6665, 0.6709, 0.5875], ["N", 0.8313, 0.0043, 0.587], ["N", 0.661, 0.1619, 0.5894], ["N", 0.8326, 0.5054, 0.5889], ["N", 0.0019, 0.839, 0.5864], ["N", 0.9991, 0.3368, 0.5881], ["Ga", 0.1665, 0.6671, 0.5468], ["Ga", 0.3336, 0.0006, 0.5466], ["Ga", 0.1681, 0.1684, 0.5451], ["Ga", 0.3329, 0.5003, 0.5458], ["Ga", 0.4993, 0.8344, 0.5463], ["Ga", 0.5011, 0.334, 0.546], ["Ga", 0.6669, 0.6672, 0.5458], ["Ga", 0.8323, 0.0007, 0.5454], ["Ga", 0.6651, 0.1649, 0.5469], ["Ga", 0.8332, 0.5005, 0.5466], ["Ga", 0.0007, 0.8335, 0.5452], ["Ga", 0.9999, 0.3337, 0.5463], ["N", 0.0, 0.5, 0.5323], ["N", 0.1667, 0.8333, 0.5323], ["N", 0.0, 0.0, 0.5323], ["N", 0.1667, 0.3333, 0.5323], ["N", 0.3333, 0.6667, 0.5323], ["N", 0.3333, 0.1667, 0.5323], ["N", 0.5, 0.5, 0.5323], ["N", 0.6667, 0.8333, 0.5323], ["N", 0.5, 0.0, 0.5323], ["N", 0.6667, 0.3333, 0.5323], ["N", 0.8333, 0.6667, 0.5323], ["N", 0.8333, 0.1667, 0.5323], ["Ga", 0.0, 0.5, 0.4903], ["Ga", 0.1667, 0.8333, 0.4903], ["Ga", 0.0, 0.0, 0.4903], ["Ga", 0.1667, 0.3333, 0.4903], ["Ga", 0.3333, 0.6667, 0.4903], ["Ga", 0.3333, 0.1667, 0.4903], ["Ga", 0.5, 0.5, 0.4903], ["Ga", 0.6667, 0.8333, 0.4903], ["Ga", 0.5, 0.0, 0.4903], ["Ga", 0.6667, 0.3333, 0.4903], ["Ga", 0.8333, 0.6667, 0.4903], ["Ga", 0.8333, 0.1667, 0.4903], ["N", 0.1667, 0.6667, 0.4766], ["N", 0.3333, 1.0, 0.4766], ["N", 0.1667, 0.1667, 0.4766], ["N", 0.3333, 0.5, 0.4766], ["N", 0.5, 0.8333, 0.4766], ["N", 0.5, 0.3333, 0.4766], ["N", 0.6667, 0.6667, 0.4766], ["N", 0.8333, 1.0, 0.4766], ["N", 0.6667, 0.1667, 0.4766], ["N", 0.8333, 0.5, 0.4766], ["N", 0.0, 0.8333, 0.4766], ["N", 1.0, 0.3333, 0.4766], ["Ga", 0.1667, 0.6667, 0.4346], ["Ga", 0.3333, 1.0, 0.4346], ["Ga", 0.1667, 0.1667, 0.4346], ["Ga", 0.3333, 0.5, 0.4346], ["Ga", 0.5, 0.8333, 0.4346], ["Ga", 0.5, 0.3333, 0.4346], ["Ga", 0.6667, 0.6667, 0.4346], ["Ga", 0.8333, 1.0, 0.4346], ["Ga", 0.6667, 0.1667, 0.4346], ["Ga", 0.8333, 0.5, 0.4346], ["Ga", 0.0, 0.8333, 0.4346], ["Ga", 1.0, 0.3333, 0.4346], ["N", 0.0, 0.5, 0.4209], ["N", 0.1667, 0.8333, 0.4209], ["N", 0.0, 0.0, 0.4209], ["N", 0.1667, 0.3333, 0.4209], ["N", 0.3333, 0.6667, 0.4209], ["N", 0.3333, 0.1667, 0.4209], ["N", 0.5, 0.5, 0.4209], ["N", 0.6667, 0.8333, 0.4209], ["N", 0.5, 0.0, 0.4209], ["N", 0.6667, 0.3333, 0.4209], ["N", 0.8333, 0.6667, 0.4209], ["N", 0.8333, 0.1667, 0.4209], ["Ga", 0.0, 0.5, 0.3789], ["Ga", 0.1667, 0.8333, 0.3789], ["Ga", 0.0, 0.0, 0.3789], ["Ga", 0.1667, 0.3333, 0.3789], ["Ga", 0.3333, 0.6667, 0.3789], ["Ga", 0.3333, 0.1667, 0.3789], ["Ga", 0.5, 0.5, 0.3789], ["Ga", 0.6667, 0.8333, 0.3789], ["Ga", 0.5, 0.0, 0.3789], ["Ga", 0.6667, 0.3333, 0.3789], ["Ga", 0.8333, 0.6667, 0.3789], ["Ga", 0.8333, 0.1667, 0.3789], ["N", 0.1667, 0.6667, 0.3652], ["N", 0.3333, 1.0, 0.3652], ["N", 0.1667, 0.1667, 0.3652], ["N", 0.3333, 0.5, 0.3652], ["N", 0.5, 0.8333, 0.3652], ["N", 0.5, 0.3333, 0.3652], ["N", 0.6667, 0.6667, 0.3652], ["N", 0.8333, 1.0, 0.3652], ["N", 0.6667, 0.1667, 0.3652], ["N", 0.8333, 0.5, 0.3652], ["N", 0.0, 0.8333, 0.3652], ["N", 1.0, 0.3333, 0.3652], ["H", 0.3333, 1.0, 0.3433], ["H", 0.1667, 0.1667, 0.3433], ["H", 0.3333, 0.5, 0.3433], ["H", 0.5, 0.8333, 0.3433], ["H", 0.6667, 0.6667, 0.3433], ["H", 0.6667, 0.1667, 0.3433], ["H", 0.8333, 0.5, 0.3433], ["H", 0.0, 0.8333, 0.3433], ["H", 1.0, 0.3333, 0.3433], ["Ga", 0.0029, 0.5059, 0.9986], ["Ga", 0.1709, 0.8365, 0.9989], ["Ga", 0.0011, 0.0048, 0.001], ["Ga", 0.1693, 0.337, 0.9995], ["Ga", 0.3342, 0.6706, 0.0009], ["Ga", 0.3318, 0.166, 0.0013], ["Ga", 0.5053, 0.5042, 0.9999], ["Ga", 0.6684, 0.8365, 0.0024], ["Ga", 0.5028, 0.004, 0.9997], ["Ga", 0.6652, 0.3353, 0.9994], ["Ga", 0.8369, 0.6705, 0.0014], ["Ga", 0.8325, 0.1686, 0.0016], ["N", 0.1677, 0.6693, 0.0141], ["N", 0.336, 0.0012, 0.0136], ["N", 0.167, 0.1704, 0.0147], ["N", 0.3369, 0.5039, 0.0128], ["N", 0.5005, 0.8372, 0.0145], ["N", 0.4983, 0.3346, 0.0137], ["N", 0.6691, 0.6694, 0.015], ["N", 0.8353, 0.003, 0.015], ["N", 0.6663, 0.17, 0.0143], ["N", 0.8343, 0.5011, 0.0131], ["N", 0.0055, 0.8391, 0.0133], ["N", 0.002, 0.3381, 0.0126], ["Ga", 0.1666, 0.667, 0.0556], ["Ga", 0.3338, 0.9996, 0.0555], ["Ga", 0.1667, 0.1673, 0.056], ["Ga", 0.3341, 0.5005, 0.0553], ["Ga", 0.4998, 0.8341, 0.056], ["Ga", 0.5, 0.3335, 0.0556], ["Ga", 0.6668, 0.6666, 0.0562], ["Ga", 0.8339, 0.0004, 0.0563], ["Ga", 0.6661, 0.1668, 0.0557], ["Ga", 0.8336, 0.4996, 0.0553], ["Ga", 0.0015, 0.8345, 0.0555], ["Ga", 0.0007, 0.3346, 0.0551], ["N", 0.0, 0.5, 0.0694], ["N", 0.1667, 0.8333, 0.0694], ["N", 0.0, 0.0, 0.0694], ["N", 0.1667, 0.3333, 0.0694], ["N", 0.3333, 0.6667, 0.0694], ["N", 0.3333, 0.1667, 0.0694], ["N", 0.5, 0.5, 0.0694], ["N", 0.6667, 0.8333, 0.0694], ["N", 0.5, 0.0, 0.0694], ["N", 0.6667, 0.3333, 0.0694], ["N", 0.8333, 0.6667, 0.0694], ["N", 0.8333, 0.1667, 0.0694], ["Ga", 0.0, 0.5, 0.1114], ["Ga", 0.1667, 0.8333, 0.1114], ["Ga", 0.0, 0.0, 0.1114], ["Ga", 0.1667, 0.3333, 0.1114], ["Ga", 0.3333, 0.6667, 0.1114], ["Ga", 0.3333, 0.1667, 0.1114], ["Ga", 0.5, 0.5, 0.1114], ["Ga", 0.6667, 0.8333, 0.1114], ["Ga", 0.5, 0.0, 0.1114], ["Ga", 0.6667, 0.3333, 0.1114], ["Ga", 0.8333, 0.6667, 0.1114], ["Ga", 0.8333, 0.1667, 0.1114], ["N", 0.1667, 0.6667, 0.1251], ["N", 0.3333, 1.0, 0.1251], ["N", 0.1667, 0.1667, 0.1251], ["N", 0.3333, 0.5, 0.1251], ["N", 0.5, 0.8333, 0.1251], ["N", 0.5, 0.3333, 0.1251], ["N", 0.6667, 0.6667, 0.1251], ["N", 0.8333, 1.0, 0.1251], ["N", 0.6667, 0.1667, 0.1251], ["N", 0.8333, 0.5, 0.1251], ["N", 0.0, 0.8333, 0.1251], ["N", 1.0, 0.3333, 0.1251], ["Ga", 0.1667, 0.6667, 0.1671], ["Ga", 0.3333, 1.0, 0.1671], ["Ga", 0.1667, 0.1667, 0.1671], ["Ga", 0.3333, 0.5, 0.1671], ["Ga", 0.5, 0.8333, 0.1671], ["Ga", 0.5, 0.3333, 0.1671], ["Ga", 0.6667, 0.6667, 0.1671], ["Ga", 0.8333, 1.0, 0.1671], ["Ga", 0.6667, 0.1667, 0.1671], ["Ga", 0.8333, 0.5, 0.1671], ["Ga", 0.0, 0.8333, 0.1671], ["Ga", 1.0, 0.3333, 0.1671], ["N", 0.0, 0.5, 0.1808], ["N", 0.1667, 0.8333, 0.1808], ["N", 0.0, 0.0, 0.1808], ["N", 0.1667, 0.3333, 0.1808], ["N", 0.3333, 0.6667, 0.1808], ["N", 0.3333, 0.1667, 0.1808], ["N", 0.5, 0.5, 0.1808], ["N", 0.6667, 0.8333, 0.1808], ["N", 0.5, 0.0, 0.1808], ["N", 0.6667, 0.3333, 0.1808], ["N", 0.8333, 0.6667, 0.1808], ["N", 0.8333, 0.1667, 0.1808], ["Ga", 0.0, 0.5, 0.2228], ["Ga", 0.1667, 0.8333, 0.2228], ["Ga", 0.0, 0.0, 0.2228], ["Ga", 0.1667, 0.3333, 0.2228], ["Ga", 0.3333, 0.6667, 0.2228], ["Ga", 0.3333, 0.1667, 0.2228], ["Ga", 0.5, 0.5, 0.2228], ["Ga", 0.6667, 0.8333, 0.2228], ["Ga", 0.5, 0.0, 0.2228], ["Ga", 0.6667, 0.3333, 0.2228], ["Ga", 0.8333, 0.6667, 0.2228], ["Ga", 0.8333, 0.1667, 0.2228], ["N", 0.1667, 0.6667, 0.2365], ["N", 0.3333, 1.0, 0.2365], ["N", 0.1667, 0.1667, 0.2365], ["N", 0.3333, 0.5, 0.2365], ["N", 0.5, 0.8333, 0.2365], ["N", 0.5, 0.3333, 0.2365], ["N", 0.6667, 0.6667, 0.2365], ["N", 0.8333, 1.0, 0.2365], ["N", 0.6667, 0.1667, 0.2365], ["N", 0.8333, 0.5, 0.2365], ["N", 0.0, 0.8333, 0.2365], ["N", 1.0, 0.3333, 0.2365], ["H", 0.3333, 1.0, 0.2584], ["H", 0.1667, 0.1667, 0.2584], ["H", 0.3333, 0.5, 0.2584], ["H", 0.5, 0.8333, 0.2584], ["H", 0.6667, 0.6667, 0.2584], ["H", 0.6667, 0.1667, 0.2584], ["H", 0.8333, 0.5, 0.2584], ["H", 0.0, 0.8333, 0.2584], ["H", 1.0, 0.3333, 0.2584], ["O", 0.1025, 0.298, 0.8702], ["Ta", 0.4001, 0.8235, 0.8713], ["O", 0.822, 0.5065, 0.6858], ["O", 0.1597, 0.1339, 0.9016], ["N", 0.6624, 0.8356, 0.9618], ["O", 0.6139, 0.6481, 0.7931], ["O", 0.5608, 0.5311, 0.8424], ["O", 0.9765, 0.4811, 0.642], ["O", 0.2986, 0.3283, 0.8329], ["O", 0.4863, 0.7839, 0.6961], ["N", 0.6573, 0.5525, 0.9084], ["Ta", 0.7047, 0.6962, 0.9392], ["O", 0.3863, 0.4806, 0.8828], ["Ta", 0.5455, 0.2333, 0.7187], ["N", 0.5714, 0.2349, 0.9052], ["N", 0.9703, 0.306, 0.6908], ["Ta", 0.5813, 0.6359, 0.8752], ["O", 0.0767, 0.9151, 0.8607], ["O", 0.25, 0.759, 0.8509], ["O", 0.6956, 0.2463, 0.6991], ["N", 0.6435, 0.3137, 0.9593], ["O", 0.3458, 0.6971, 0.961], ["Ta", 0.4383, 0.4708, 0.8099], ["O", 0.7804, 0.499, 0.7931], ["O", 0.1971, 0.2581, 0.6909], ["O", 0.9267, 0.6282, 0.8428], ["O", 0.394, 0.5257, 0.6884], ["Ta", 0.1686, 0.106, 0.7191], ["O", 0.3748, 0.7192, 0.7552], ["O", 0.3417, 0.7995, 0.9116], ["Ta", 0.515, 0.6982, 0.6622], ["O", 0.1298, 0.5231, 0.9081], ["O", 0.9683, 0.0242, 0.6873], ["O", 0.028, 0.5427, 0.9597], ["O", 0.5185, 0.016, 0.8658], ["O", 0.0096, 0.0375, 0.6364], ["O", 0.1902, 0.0108, 0.6839], ["O", 0.3715, 0.1955, 0.8658], ["O", 0.5512, 0.519, 0.9608], ["O", 0.4856, 0.1313, 0.8188], ["Ta", 0.6109, 0.2697, 0.7952], ["O", 0.8656, 0.7443, 0.6384], ["N", 0.5103, 0.3803, 0.786], ["O", 0.9467, 0.7677, 0.6943], ["O", 0.1479, 0.8643, 0.6424], ["Ta", 0.0604, 0.327, 0.7278], ["O", 0.4267, 0.9565, 0.6434], ["O", 0.6543, 0.8376, 0.6397], ["O", 0.8065, 0.1455, 0.9625], ["O", 0.7863, 0.2813, 0.8039], ["Ta", 0.8985, 0.4611, 0.8232], ["Ta", 0.9968, 0.8863, 0.6609], ["O", 0.5758, 0.1931, 0.7574], ["Ta", 0.8329, 0.3581, 0.6666], ["Ta", 0.4292, 0.6409, 0.7252], ["O", 0.0602, 0.1644, 0.7412], ["Ta", 0.3049, 0.9234, 0.6748], ["O", 0.8367, 0.6895, 0.9624], ["O", 0.0005, 0.3968, 0.7567], ["O", 0.1902, 0.7722, 0.6995], ["O", 0.18, 0.8248, 0.9596], ["Ta", 0.0512, 0.7582, 0.7308], ["O", 0.9286, 0.3927, 0.8591], ["O", 0.4902, 0.5148, 0.6402], ["Ta", 0.5534, 0.3805, 0.9294], ["O", 0.122, 0.6852, 0.7573], ["O", 0.4944, 0.3334, 0.6874], ["O", 0.4285, 0.047, 0.7016], ["O", 0.1693, 0.3265, 0.6415], ["O", 0.6877, 0.3114, 0.6408], ["N", 0.8553, 0.6756, 0.7433], ["O", 0.6678, 0.0055, 0.9175], ["O", 0.8396, 0.8653, 0.9195], ["O", 0.9687, 0.1819, 0.9159], ["Ta", 0.1383, 0.6816, 0.9334], ["O", 0.5076, 0.7448, 0.8582], ["O", 0.3601, 0.6707, 0.6407], ["O", 0.3106, 0.5242, 0.7942], ["O", 0.0682, 0.5274, 0.8047], ["O", 0.3682, 0.3209, 0.9215], ["Ta", 0.1819, 0.1824, 0.9405], ["O", 0.0243, 0.7092, 0.9074], ["Ta", 0.3688, 0.3559, 0.6656], ["Ta", 0.8398, 0.0261, 0.9354], ["O", 0.6703, 0.6783, 0.6829], ["O", 0.119, 0.9401, 0.7418], ["O", 0.2908, 0.1338, 0.9627], ["O", 0.6437, 0.4345, 0.7321], ["O", 0.8597, 0.1862, 0.6422], ["Ta", 0.1924, 0.5619, 0.7703], ["O", 0.7766, 0.7553, 0.8682], ["O", 1.0, 0.0427, 0.9611], ["O", 0.5187, 0.0016, 0.9589], ["O", 0.6745, 0.354, 0.8429], ["N", 0.2405, 0.4788, 0.7348], ["Ta", 0.9978, 0.3566, 0.8928], ["O", 0.5474, 0.7194, 0.9137], ["O", 0.1844, 0.332, 0.96], ["O", 0.8375, 0.3118, 0.916], ["Ta", 0.6662, 0.1877, 0.9342], ["Ta", 0.5343, 0.1956, 0.8609], ["Ta", 0.9489, 0.753, 0.8722], ["O", 0.5803, 0.6224, 0.7373], ["Ta", 0.7485, 0.6019, 0.7064], ["O", 0.3424, 0.2168, 0.6393], ["Ta", 0.5052, 0.8296, 0.94], ["Ta", 0.6783, 0.5606, 0.7694], ["O", 0.3442, 0.2008, 0.732], ["Ta", 0.0115, 0.1916, 0.6644], ["Ta", 0.27, 0.2938, 0.8741]]}, "structure_after_r2scan": {"lattice_angstrom": [[9.567, 5.524, 0.0], [-9.567, 5.524, 0.0], [0.0, 0.0, 46.63]], "sites_fractional": [["Ga", 0.9981, 0.4987, 0.6034], ["Ga", 0.1642, 0.8354, 0.6019], ["Ga", 0.0008, 0.0032, 0.5972], ["Ga", 0.1663, 0.3332, 0.6013], ["Ga", 0.3341, 0.6661, 0.6024], ["Ga", 0.3331, 0.1695, 0.601], ["Ga", 0.4994, 0.4996, 0.6], ["Ga", 0.6654, 0.8345, 0.6007], ["Ga", 0.4897, 0.9922, 0.6046], ["Ga", 0.6674, 0.3294, 0.6024], ["Ga", 0.8339, 0.6713, 0.6007], ["Ga", 0.8321, 0.1653, 0.602], ["N", 0.1656, 0.6672, 0.5899], ["N", 0.3308, 0.0012, 0.5884], ["N", 0.1689, 0.1704, 0.5863], ["N", 0.3313, 0.499, 0.5876], ["N", 0.4972, 0.8337, 0.5879], ["N", 0.5041, 0.3345, 0.588], ["N", 0.6656, 0.667, 0.5875], ["N", 0.831, 0.0005, 0.5871], ["N", 0.6611, 0.1582, 0.5892], ["N", 0.8326, 0.5014, 0.5889], ["N", 0.0014, 0.8353, 0.5863], ["N", 0.9989, 0.3334, 0.5882], ["Ga", 0.1665, 0.6665, 0.547], ["Ga", 0.3335, 0.0002, 0.5465], ["Ga", 0.1679, 0.1681, 0.5452], ["Ga", 0.3327, 0.5, 0.546], ["Ga", 0.4993, 0.834, 0.5464], ["Ga", 0.5011, 0.3336, 0.5461], ["Ga", 0.6667, 0.6669, 0.5458], ["Ga", 0.8322, 0.0003, 0.5455], ["Ga", 0.6652, 0.1644, 0.5469], ["Ga", 0.8333, 0.5, 0.5467], ["Ga", 0.0006, 0.8332, 0.5452], ["Ga", 1.0, 0.3335, 0.5464], ["N", 0.0, 0.5, 0.5323], ["N", 0.1667, 0.8333, 0.5323], ["N", 0.0, 0.0, 0.5323], ["N", 0.1667, 0.3333, 0.5323], ["N", 0.3333, 0.6667, 0.5323], ["N", 0.3333, 0.1667, 0.5323], ["N", 0.5, 0.5, 0.5323], ["N", 0.6667, 0.8333, 0.5323], ["N", 0.5, 0.0, 0.5323], ["N", 0.6667, 0.3333, 0.5323], ["N", 0.8333, 0.6667, 0.5323], ["N", 0.8333, 0.1667, 0.5323], ["Ga", 0.0, 0.5, 0.4903], ["Ga", 0.1667, 0.8333, 0.4903], ["Ga", 0.0, 0.0, 0.4903], ["Ga", 0.1667, 0.3333, 0.4903], ["Ga", 0.3333, 0.6667, 0.4903], ["Ga", 0.3333, 0.1667, 0.4903], ["Ga", 0.5, 0.5, 0.4903], ["Ga", 0.6667, 0.8333, 0.4903], ["Ga", 0.5, 0.0, 0.4903], ["Ga", 0.6667, 0.3333, 0.4903], ["Ga", 0.8333, 0.6667, 0.4903], ["Ga", 0.8333, 0.1667, 0.4903], ["N", 0.1667, 0.6667, 0.4766], ["N", 0.3333, 1.0, 0.4766], ["N", 0.1667, 0.1667, 0.4766], ["N", 0.3333, 0.5, 0.4766], ["N", 0.5, 0.8333, 0.4766], ["N", 0.5, 0.3333, 0.4766], ["N", 0.6667, 0.6667, 0.4766], ["N", 0.8333, 1.0, 0.4766], ["N", 0.6667, 0.1667, 0.4766], ["N", 0.8333, 0.5, 0.4766], ["N", 0.0, 0.8333, 0.4766], ["N", 1.0, 0.3333, 0.4766], ["Ga", 0.1667, 0.6667, 0.4346], ["Ga", 0.3333, 1.0, 0.4346], ["Ga", 0.1667, 0.1667, 0.4346], ["Ga", 0.3333, 0.5, 0.4346], ["Ga", 0.5, 0.8333, 0.4346], ["Ga", 0.5, 0.3333, 0.4346], ["Ga", 0.6667, 0.6667, 0.4346], ["Ga", 0.8333, 1.0, 0.4346], ["Ga", 0.6667, 0.1667, 0.4346], ["Ga", 0.8333, 0.5, 0.4346], ["Ga", 0.0, 0.8333, 0.4346], ["Ga", 1.0, 0.3333, 0.4346], ["N", 0.0, 0.5, 0.4209], ["N", 0.1667, 0.8333, 0.4209], ["N", 0.0, 0.0, 0.4209], ["N", 0.1667, 0.3333, 0.4209], ["N", 0.3333, 0.6667, 0.4209], ["N", 0.3333, 0.1667, 0.4209], ["N", 0.5, 0.5, 0.4209], ["N", 0.6667, 0.8333, 0.4209], ["N", 0.5, 0.0, 0.4209], ["N", 0.6667, 0.3333, 0.4209], ["N", 0.8333, 0.6667, 0.4209], ["N", 0.8333, 0.1667, 0.4209], ["Ga", 0.0, 0.5, 0.3789], ["Ga", 0.1667, 0.8333, 0.3789], ["Ga", 0.0, 0.0, 0.3789], ["Ga", 0.1667, 0.3333, 0.3789], ["Ga", 0.3333, 0.6667, 0.3789], ["Ga", 0.3333, 0.1667, 0.3789], ["Ga", 0.5, 0.5, 0.3789], ["Ga", 0.6667, 0.8333, 0.3789], ["Ga", 0.5, 0.0, 0.3789], ["Ga", 0.6667, 0.3333, 0.3789], ["Ga", 0.8333, 0.6667, 0.3789], ["Ga", 0.8333, 0.1667, 0.3789], ["N", 0.1667, 0.6667, 0.3652], ["N", 0.3333, 1.0, 0.3652], ["N", 0.1667, 0.1667, 0.3652], ["N", 0.3333, 0.5, 0.3652], ["N", 0.5, 0.8333, 0.3652], ["N", 0.5, 0.3333, 0.3652], ["N", 0.6667, 0.6667, 0.3652], ["N", 0.8333, 1.0, 0.3652], ["N", 0.6667, 0.1667, 0.3652], ["N", 0.8333, 0.5, 0.3652], ["N", 0.0, 0.8333, 0.3652], ["N", 1.0, 0.3333, 0.3652], ["H", 0.3333, 1.0, 0.3433], ["H", 0.1667, 0.1667, 0.3433], ["H", 0.3333, 0.5, 0.3433], ["H", 0.5, 0.8333, 0.3433], ["H", 0.6667, 0.6667, 0.3433], ["H", 0.6667, 0.1667, 0.3433], ["H", 0.8333, 0.5, 0.3433], ["H", 0.0, 0.8333, 0.3433], ["H", 1.0, 0.3333, 0.3433], ["Ga", 0.0025, 0.5035, 0.9983], ["Ga", 0.1706, 0.8337, 0.9983], ["Ga", 0.0005, 0.0017, 0.0014], ["Ga", 0.1694, 0.334, 0.9991], ["Ga", 0.3337, 0.6677, 0.001], ["Ga", 0.3304, 0.1623, 0.0014], ["Ga", 0.5049, 0.5003, 0.9997], ["Ga", 0.6676, 0.833, 0.002], ["Ga", 0.5025, 0.0008, 0.9993], ["Ga", 0.665, 0.332, 0.9991], ["Ga", 0.8363, 0.6676, 0.0013], ["Ga", 0.8324, 0.1657, 0.0014], ["N", 0.1673, 0.667, 0.0139], ["N", 0.3357, 0.9978, 0.0134], ["N", 0.1663, 0.1677, 0.0148], ["N", 0.337, 0.5012, 0.0127], ["N", 0.5005, 0.8347, 0.0143], ["N", 0.498, 0.3312, 0.0136], ["N", 0.6685, 0.6662, 0.0148], ["N", 0.8343, 1.0, 0.0149], ["N", 0.6661, 0.1668, 0.0141], ["N", 0.834, 0.4985, 0.013], ["N", 0.0052, 0.836, 0.0132], ["N", 0.0021, 0.3357, 0.0123], ["Ga", 0.1664, 0.6668, 0.0554], ["Ga", 0.3337, 0.9991, 0.0554], ["Ga", 0.1667, 0.1672, 0.056], ["Ga", 0.334, 0.5, 0.0552], ["Ga", 0.4999, 0.834, 0.0559], ["Ga", 0.4999, 0.3332, 0.0555], ["Ga", 0.6667, 0.6664, 0.0561], ["Ga", 0.8335, 0.0, 0.0563], ["Ga", 0.6659, 0.1665, 0.0556], ["Ga", 0.8335, 0.4992, 0.0552], ["Ga", 0.0014, 0.834, 0.0554], ["Ga", 0.0008, 0.3344, 0.0549], ["N", 0.0, 0.5, 0.0694], ["N", 0.1667, 0.8333, 0.0694], ["N", 0.0, 0.0, 0.0694], ["N", 0.1667, 0.3333, 0.0694], ["N", 0.3333, 0.6667, 0.0694], ["N", 0.3333, 0.1667, 0.0694], ["N", 0.5, 0.5, 0.0694], ["N", 0.6667, 0.8333, 0.0694], ["N", 0.5, 0.0, 0.0694], ["N", 0.6667, 0.3333, 0.0694], ["N", 0.8333, 0.6667, 0.0694], ["N", 0.8333, 0.1667, 0.0694], ["Ga", 0.0, 0.5, 0.1114], ["Ga", 0.1667, 0.8333, 0.1114], ["Ga", 0.0, 0.0, 0.1114], ["Ga", 0.1667, 0.3333, 0.1114], ["Ga", 0.3333, 0.6667, 0.1114], ["Ga", 0.3333, 0.1667, 0.1114], ["Ga", 0.5, 0.5, 0.1114], ["Ga", 0.6667, 0.8333, 0.1114], ["Ga", 0.5, 0.0, 0.1114], ["Ga", 0.6667, 0.3333, 0.1114], ["Ga", 0.8333, 0.6667, 0.1114], ["Ga", 0.8333, 0.1667, 0.1114], ["N", 0.1667, 0.6667, 0.1251], ["N", 0.3333, 1.0, 0.1251], ["N", 0.1667, 0.1667, 0.1251], ["N", 0.3333, 0.5, 0.1251], ["N", 0.5, 0.8333, 0.1251], ["N", 0.5, 0.3333, 0.1251], ["N", 0.6667, 0.6667, 0.1251], ["N", 0.8333, 1.0, 0.1251], ["N", 0.6667, 0.1667, 0.1251], ["N", 0.8333, 0.5, 0.1251], ["N", 0.0, 0.8333, 0.1251], ["N", 1.0, 0.3333, 0.1251], ["Ga", 0.1667, 0.6667, 0.1671], ["Ga", 0.3333, 1.0, 0.1671], ["Ga", 0.1667, 0.1667, 0.1671], ["Ga", 0.3333, 0.5, 0.1671], ["Ga", 0.5, 0.8333, 0.1671], ["Ga", 0.5, 0.3333, 0.1671], ["Ga", 0.6667, 0.6667, 0.1671], ["Ga", 0.8333, 1.0, 0.1671], ["Ga", 0.6667, 0.1667, 0.1671], ["Ga", 0.8333, 0.5, 0.1671], ["Ga", 0.0, 0.8333, 0.1671], ["Ga", 1.0, 0.3333, 0.1671], ["N", 0.0, 0.5, 0.1808], ["N", 0.1667, 0.8333, 0.1808], ["N", 0.0, 0.0, 0.1808], ["N", 0.1667, 0.3333, 0.1808], ["N", 0.3333, 0.6667, 0.1808], ["N", 0.3333, 0.1667, 0.1808], ["N", 0.5, 0.5, 0.1808], ["N", 0.6667, 0.8333, 0.1808], ["N", 0.5, 0.0, 0.1808], ["N", 0.6667, 0.3333, 0.1808], ["N", 0.8333, 0.6667, 0.1808], ["N", 0.8333, 0.1667, 0.1808], ["Ga", 0.0, 0.5, 0.2228], ["Ga", 0.1667, 0.8333, 0.2228], ["Ga", 0.0, 0.0, 0.2228], ["Ga", 0.1667, 0.3333, 0.2228], ["Ga", 0.3333, 0.6667, 0.2228], ["Ga", 0.3333, 0.1667, 0.2228], ["Ga", 0.5, 0.5, 0.2228], ["Ga", 0.6667, 0.8333, 0.2228], ["Ga", 0.5, 0.0, 0.2228], ["Ga", 0.6667, 0.3333, 0.2228], ["Ga", 0.8333, 0.6667, 0.2228], ["Ga", 0.8333, 0.1667, 0.2228], ["N", 0.1667, 0.6667, 0.2365], ["N", 0.3333, 1.0, 0.2365], ["N", 0.1667, 0.1667, 0.2365], ["N", 0.3333, 0.5, 0.2365], ["N", 0.5, 0.8333, 0.2365], ["N", 0.5, 0.3333, 0.2365], ["N", 0.6667, 0.6667, 0.2365], ["N", 0.8333, 1.0, 0.2365], ["N", 0.6667, 0.1667, 0.2365], ["N", 0.8333, 0.5, 0.2365], ["N", 0.0, 0.8333, 0.2365], ["N", 1.0, 0.3333, 0.2365], ["H", 0.3333, 1.0, 0.2584], ["H", 0.1667, 0.1667, 0.2584], ["H", 0.3333, 0.5, 0.2584], ["H", 0.5, 0.8333, 0.2584], ["H", 0.6667, 0.6667, 0.2584], ["H", 0.6667, 0.1667, 0.2584], ["H", 0.8333, 0.5, 0.2584], ["H", 0.0, 0.8333, 0.2584], ["H", 1.0, 0.3333, 0.2584], ["O", 0.1018, 0.2815, 0.871], ["Ta", 0.3981, 0.8124, 0.8707], ["O", 0.8231, 0.4894, 0.6868], ["O", 0.159, 0.1138, 0.9019], ["N", 0.6613, 0.8269, 0.9614], ["O", 0.6006, 0.6216, 0.7919], ["O", 0.5566, 0.5128, 0.8418], ["O", 0.9767, 0.4718, 0.6423], ["O", 0.2943, 0.3018, 0.8329], ["O", 0.4874, 0.7667, 0.6971], ["N", 0.6527, 0.5407, 0.9083], ["Ta", 0.7023, 0.6862, 0.9387], ["O", 0.3823, 0.4617, 0.8818], ["Ta", 0.5435, 0.2149, 0.7186], ["N", 0.567, 0.2236, 0.9059], ["N", 0.9686, 0.291, 0.6909], ["Ta", 0.5726, 0.6192, 0.8742], ["O", 0.0646, 0.9025, 0.8588], ["O", 0.2523, 0.7631, 0.8497], ["O", 0.6903, 0.2266, 0.698], ["N", 0.6429, 0.3064, 0.9591], ["O", 0.3459, 0.6898, 0.9611], ["Ta", 0.4325, 0.4449, 0.8097], ["O", 0.7769, 0.4784, 0.7932], ["O", 0.1953, 0.2391, 0.6902], ["O", 0.9222, 0.6149, 0.8424], ["O", 0.3899, 0.5102, 0.6882], ["Ta", 0.165, 0.0864, 0.7194], ["O", 0.374, 0.6955, 0.7566], ["O", 0.3389, 0.7902, 0.911], ["Ta", 0.5139, 0.6846, 0.6624], ["O", 0.1317, 0.5136, 0.9087], ["O", 0.966, 0.0098, 0.6876], ["O", 0.0252, 0.5359, 0.9592], ["O", 0.5269, 0.0041, 0.8665], ["O", 0.0074, 0.0249, 0.6365], ["O", 0.1852, 0.9934, 0.6836], ["O", 0.3722, 0.176, 0.866], ["O", 0.5481, 0.5098, 0.9606], ["O", 0.4915, 0.117, 0.8192], ["Ta", 0.613, 0.2502, 0.7943], ["O", 0.8629, 0.7323, 0.6381], ["N", 0.5081, 0.3569, 0.7857], ["O", 0.9394, 0.7491, 0.6941], ["O", 0.1435, 0.852, 0.642], ["Ta", 0.056, 0.3082, 0.7284], ["O", 0.423, 0.946, 0.6425], ["O", 0.6514, 0.8253, 0.6397], ["O", 0.8041, 0.1368, 0.9626], ["O", 0.789, 0.2668, 0.8046], ["Ta", 0.8976, 0.4464, 0.8242], ["Ta", 0.992, 0.8721, 0.6614], ["O", 0.5769, 0.1701, 0.7569], ["Ta", 0.8331, 0.3441, 0.6665], ["Ta", 0.4268, 0.6222, 0.7257], ["O", 0.0593, 0.1473, 0.7414], ["Ta", 0.3, 0.9067, 0.674], ["O", 0.8333, 0.6812, 0.9622], ["O", 0.9977, 0.3741, 0.7582], ["O", 0.1837, 0.7527, 0.6979], ["O", 0.1782, 0.8175, 0.9591], ["Ta", 0.0468, 0.7379, 0.7299], ["O", 0.9378, 0.3839, 0.8593], ["O", 0.4866, 0.5026, 0.64], ["Ta", 0.5482, 0.3696, 0.9293], ["O", 0.1187, 0.6629, 0.7553], ["O", 0.4999, 0.326, 0.6876], ["O", 0.4243, 0.0306, 0.7007], ["O", 0.1681, 0.3154, 0.6414], ["O", 0.6888, 0.3026, 0.6406], ["N", 0.8506, 0.6554, 0.7429], ["O", 0.6675, 0.9957, 0.9177], ["O", 0.8362, 0.8558, 0.9189], ["O", 0.978, 0.1737, 0.9179], ["Ta", 0.1363, 0.6745, 0.9328], ["O", 0.4948, 0.723, 0.8569], ["O", 0.359, 0.6614, 0.6411], ["O", 0.298, 0.4889, 0.7937], ["O", 0.0677, 0.5166, 0.8051], ["O", 0.3621, 0.3083, 0.921], ["Ta", 0.1769, 0.17, 0.9404], ["O", 0.0223, 0.7003, 0.9066], ["Ta", 0.3694, 0.3429, 0.6661], ["Ta", 0.8382, 0.0157, 0.9357], ["O", 0.6676, 0.6608, 0.6819], ["O", 0.1153, 0.9198, 0.7414], ["O", 0.288, 0.1252, 0.963], ["O", 0.6447, 0.4133, 0.7327], ["O", 0.8606, 0.1763, 0.6421], ["Ta", 0.187, 0.5405, 0.7708], ["O", 0.768, 0.7386, 0.8673], ["O", 0.9954, 0.0289, 0.9615], ["O", 0.5166, 0.993, 0.9586], ["O", 0.68, 0.3412, 0.8447], ["N", 0.2355, 0.4622, 0.734], ["Ta", 0.0018, 0.3456, 0.8936], ["O", 0.5435, 0.7097, 0.913], ["O", 0.1838, 0.3225, 0.9599], ["O", 0.8351, 0.2952, 0.9147], ["Ta", 0.6638, 0.1781, 0.9343], ["Ta", 0.5374, 0.1811, 0.8612], ["Ta", 0.9427, 0.7411, 0.8714], ["O", 0.5781, 0.5975, 0.7358], ["Ta", 0.7416, 0.5817, 0.7062], ["O", 0.3433, 0.2048, 0.6395], ["Ta", 0.5022, 0.8199, 0.9394], ["Ta", 0.6752, 0.539, 0.7693], ["O", 0.3433, 0.1834, 0.7311], ["Ta", 0.012, 0.1789, 0.6644], ["Ta", 0.2672, 0.2722, 0.8741]]}, "definitions": "The barrier for holes is the channel's valence edge less the insulator's, and that for electrons is the insulator's conduction edge less the channel's. By our own rule, the glass's valence edge passes over one filled level for every 20 anions, which in oxides usually puts it 0.2 to 0.7 eV under the highest, and with nitrogen can put it further. Its conduction edge passes over up to as many empty levels that are spread over fewer than ten atoms.", "run_times": ["r²SCAN and HSE06 on the channel's crystal (4 atoms): 11 s on 16 vCPUs (Intel Xeon).", "melt, quench and vibrations of the glass with PET-MAD, 6 runs (98 atoms): 808 to 2,066 s each on 4 vCPUs (AMD EPYC, Intel Xeon).", "r²SCAN relaxation of the glass in the DFT code, 6 runs (98 atoms): 106 to 384 s each on 16 vCPUs (AMD EPYC).", "levels of the glass in the DFT code, once with HSE06 and twice with dielectric-dependent PBE0, 6 runs (98 atoms): 179 to 394 s each on 16 vCPUs (AMD EPYC).", "melt and quench of the insulator on the channel with PET-MAD, 10 runs (278 atoms): 746 to 6,553 s each on 16 vCPUs (AMD EPYC, Intel Xeon).", "r²SCAN relaxation of the stack in the DFT code, 10 runs (368 atoms): 417 to 1,246 s each on 16 vCPUs (AMD EPYC, Intel Xeon)."]}